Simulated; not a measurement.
{"formula": "Li3RhO4", "space_group": "C2/m", "property": "refractive index and optical absorption", "method": {"name": "r²SCAN by independent particles, moved to HSE06's gap, without excitons, local fields, phonons or spin–orbit coupling", "program": "dft", "known_error": "We have no test on magnets, and in our tests on 54 other crystals with direct gaps over 1.2 eV, it missed the refractive index measured below the gap by 3% on average."}, "notes": ["The onsets share the error of HSE06's gap. In our one test on a magnet of a 4d or 5d metal HSE06's gap was about 2 eV wider than the measured one, and in 44 magnetic insulators of 3d metals it missed by 0.7 eV on average.", "The remaining notes are on the crystal's structure and ground state.", "r²SCAN can choose the wrong magnetic order, or give one to a crystal that really has none."], "caution": "Some of these results are doubtful; see the notes after them.", "structure": {"cell": {"a": 9.658, "b": 2.994, "c": 4.97, "beta": 102.58}, "sites": [["Li", "2a", 0, 0, 0], ["Li", "4i", 0.2521, 0, 0.7645], ["Rh", "2d", 0, 0.5, 0.5], ["O", "4i", 0.1145, 0, 0.3883], ["O", "4i", 0.3807, 0, 0.1458]], "relaxed_in": "r²SCAN", "starting_structure": "a calculated one from the Open Quantum Materials Database"}, "values": {"refractive_index_at_long_wavelengths": 2.58, "electronic_permittivity": 6.66, "refractive_index_at_589_nm": 3.23, "refractive_index_at_589_nm_by_polarisation": {"at 28° from a": 2.71, "along b": 2.79, "at 41° from c": 4.03}, "birefringence_at_long_wavelengths": 0.72, "birefringence_at_589_nm": 1.322, "abbe_number": null, "onset_of_direct_absorption_at_1_per_μm_eV": 2.13, "onset_above_band_gap_eV": 0.17, "onset_of_direct_absorption_at_10_per_μm_eV": 2.4, "direct_absorption_at_589_nm_per_μm": 0, "efficiency_of_an_ideal_solar_cell_0.5_μm_thick_by_direct_absorption_percent": 18.0}, "ground_state": {"method": "r²SCAN", "program": "dft", "energy_above_hull_meV_per_atom": 0, "magnetic_order": "antiferromagnetic"}, "notes_on_the_results": {"notes": ["Every transition is moved up by 1.23 eV, which makes the least direct gap 2.13 eV, as in HSE06. The band gap in HSE06 is 1.97 eV, and without phonons nothing is absorbed between the two.", "The transition across r²SCAN's least direct gap is weak: its Kane energy 2|p|²/m is 0.02 eV, as a mean over polarisations. No transition at that point up to 3.0 eV higher has a mean Kane energy of 1 eV.", "The polarisations' onsets lie close together: their spread, from where one reaches 1 per μm to where all do, is 0.04 eV.", "Up to 9 eV, the mean ε₂, smoothed by 0.1 eV, has peaks of 7.5 at 2.6 eV, 9.2 at 3.4 eV, 7.9 at 5.6 eV and 6.5 at 7.4 eV.", "The mean index rises by 0.7036 from 656 to 486 nm, for an Abbe number of 3.2, which doesn't count, since the crystal absorbs at or near those wavelengths.", "Sunlight (AM1.5G) offers 15.4 mA/cm² above the band gap of 1.97 eV, of which a film 500 nm thick on a mirror, with no reflection at its front, absorbs 11.8 by direct transitions. With only the radiative loss of a perfect absorber with that gap, a film's efficiency would be 18.0%. That is as uncertain as the absorption near the edge.", "The shift exceeds the gap that it corrects, so the strength of the absorption near the edge is uncertain. Where that absorption is strong, the index is uncertain too, even at long wavelengths. In a magnet one shift for all transitions is crude, and those within an ion's own shell, which colour many such crystals, are missing.", "The remaining notes are on the crystal's structure and ground state.", "Without a U, the gap in r²SCAN of a compound with moments on an open d shell can be several times too narrow.", "The ground state leaves out spin–orbit coupling, which is strong on Rh, and can change or remove the moments, and with them the order and any gap."]}, "run_times": {"this_property": ["HSE06 single point with band energies (16 atoms, 80 k-points, bands at 8 k-points, spin-polarised): 55 s on 16 vCPUs (Intel Xeon).", "r²SCAN single point with independent-particle optics (16 atoms, 324 k-points, 97 bands, k·p interpolation between the k-points, spin-polarised): 31 s on 16 vCPUs (AMD EPYC).", "r²SCAN single point with independent-particle optics (16 atoms, 324 k-points, 1 k-point for the optics, 30 empty bands, spin-polarised): 22 s on 16 vCPUs (AMD EPYC).", "Together these used 29 vCPU-minutes."]}}